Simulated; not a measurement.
{"formula": "YW4O12", "space_group": "Fmmm", "property": "Bader charges", "method": {"name": "r²SCAN+U (U = 3 eV on W), with Bader's analysis of the density", "program": "our DFT code", "known_error": "In our tests on over 100 crystals, our DFT code's and VASP's mean charges of an element differed by 0.01 e in the median, and by about 0.3 e at most, in perchlorates, where our DFT code's match a calculation with all the electrons."}, "notes": ["Sites are numbered by element in the order of the structure's list, and are given only where an element's atoms differ by 0.05 e or more.", "A Bader charge is not an oxidation state: in a salt it's usually smaller, and in an alloy it also counts how the atoms share the space.", "Our own script averages the atoms' charges, and gives any maximum of the density on a bond between two like atoms of a non-metal or metalloid to those atoms.", "Electrons between the atoms, as in an electride, count as an atom's unless the density has a maximum there.", "The values leave out spin–orbit coupling.", "The remaining notes are on the crystal's structure and ground state.", "The magnetic orders were compared without spin–orbit coupling, which is strong on W, and can change which is lowest.", "r²SCAN+U can choose the wrong magnetic order, or give one to a crystal that really has none.", "A U can give moments to a compound with one d electron that really has none, as it does the metal SrVO₃, and VO₂, whose ions really pair.", "With a U, an order of the d orbitals can distort a crystal far more than it really does."], "caution": "The crystal's structure or ground state is in some doubt; see the notes after the results.", "structure": {"cell": {"a": 7.446, "b": 10.74, "c": 11.007}, "sites": [["Y", "4a", 0, 0, 0], ["W", "8d", 0.25, 0, 0.25], ["W", "8e", 0.25, 0.25, 0], ["O", "8h", 0, 0.2889, 0], ["O", "8i", 0, 0, 0.2859], ["O", "32p", 0.1993, 0.1241, 0.1194]], "relaxed_in": "r²SCAN+U (U = 3 eV on W)", "starting_structure": "a calculated one from the Alexandria database"}, "values": {"mean_charges_e": {"Y": 2.26, "W": 3.02, "O": -1.19}, "charges_of_unlike_sites_e": {"W1": 2.88, "W2": 3.15, "O1": -1.13, "O2": -1.14, "O3": -1.22}, "mean_basin_volumes_Å3": {"Y": 11.7, "W": 9.4, "O": 13.9}}, "ground_state": {"method": "r²SCAN+U", "program": "our DFT code", "energy_above_hull_meV_per_atom": 45, "magnetic_order": "antiferromagnetic"}, "notes_on_the_results": {"notes": ["The remaining notes are on the crystal's structure and ground state.", "The crystal's relaxation began in space group I4/mmm with 17 atoms in the primitive cell, and didn't keep that symmetry.", "The crystal comes out as a metal with its U, which suits insulators: a U favours moments, and an order of charges or orbitals that would open a gap can be missed."]}, "run_times": {"this_property": ["Our DFT code, r²SCAN+U single point with Bader charges (34 atoms, 200 k-points, spin-polarised): 76 s on 16 vCPUs (AMD EPYC)."]}}